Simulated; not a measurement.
{"formula": "SrDyF5", "space_group": "C2/c", "property": "band gap", "method": {"name": "HSE06, without phonons or spin–orbit coupling", "program": "our DFT code"}, "notes": ["Real 4f levels can lie within the gap, and absorb light below it.", "The remaining notes are on the crystal's structure and ground state.", "Dy is calculated as trivalent, with its 4f electrons held in the core, so their moment and levels are left out. Its PAW file is pslibrary's, regenerated with an added f projector that was set by agreement with VASP."], "values": {"band_gap_eV": 9.48, "gap_type": "direct", "valence_top_at": "Γ", "conduction_bottom_at": "Γ", "least_direct_gap_eV": 9.48}, "structure": {"cell": {"a": 4.281, "b": 15.641, "c": 5.667, "beta": 93.21}, "sites": [["Sr", "4e", 0, 0.1764, 0.25], ["Dy", "4e", 0, 0.4239, 0.25], ["F", "4e", 0, 0.876, 0.25], ["F", "8f", 0.0082, 0.3107, 0.001], ["F", "8f", 0.2353, 0.4618, 0.6024]], "relaxed_in": "r²SCAN", "starting_structure": "a calculated one from the Alexandria database"}, "ground_state": {"method": "r²SCAN", "program": "our DFT code", "energy_above_hull_meV_per_atom": 17, "band_gap_eV": 8.07, "magnetic_order_without_4f_moments": "none"}, "notes_on_the_results": {"on_the_method": {"known_error": "In our tests on 19 halides to which it gave over 6 eV, HSE06 was 2 eV narrower than the measured gap on average."}}, "run_times": {"this_property": ["Our DFT code, HSE06 single point with band energies (14 atoms, 36 k-points, bands at 5 k-points): 1.9 min on 16 vCPUs (Intel Xeon)."]}}